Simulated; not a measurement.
{"formula": "Hf2Pd2Zn3", "space_group": "C2/m", "property": "electric field gradients and quadrupole couplings", "method": {"name": "r²SCAN", "program": "our DFT code", "known_error": "In our tests on 74 crystals, 83 quadrupole couplings of various elements lay typically 10% from the measured ones, and within 25% four times in five, though small ones can be far off."}, "notes": ["The gradients are for atoms at rest. Vzz is the tensor's principal value of largest size. A coupling is the size of eQVzz/h, for the isotope's tabulated quadrupole moment Q (Stone, IAEA, INDC(NDS)-0833, 2021). A site's number counts its element's sites in the structure's order.", "Spin–orbit coupling is left out, which can move the gradients at and beside Hf. In our tests it moved some heavy elements' by next to nothing, and Bi's in Bi₂Se₃ by over half.", "The gradient at Pd is what is left of large parts that cancel. In our repeats of gradients over 0.3 × 10²¹ V/m² that passed our other checks, our DFT code's and VASP's sizes differed by over a quarter at 3 of 36 sites of Pd and 12 of 55 of Pt."], "caution": "Some of these results are doubtful; see the notes after them.", "values": {"sites": {"Hf": {"Vzz_1e21_V_per_m2": -6.4, "asymmetry": 0.01, "isotope": "177Hf", "quadrupole_coupling_size_MHz": 522, "highest_NQR_line_MHz": 112}, "Pd": {"Vzz_1e21_V_per_m2": -4.58, "asymmetry": 0.84, "isotope": "105Pd", "quadrupole_coupling_size_MHz": 73.1, "highest_NQR_line_MHz": 19.8}, "Zn1": {"Vzz_1e21_V_per_m2": 8.64, "asymmetry": 0.3, "Vzz_axis": "at 58° to its shortest bond (to Zn)", "isotope": "67Zn", "quadrupole_coupling_size_MHz": 25.5, "highest_NQR_line_MHz": 7.52}, "Zn2": {"Vzz_1e21_V_per_m2": 2.19, "asymmetry": 0.09, "Vzz_axis": "at 33° to its shortest bond (to Zn)", "isotope": "67Zn", "quadrupole_coupling_size_MHz": 6.47, "highest_NQR_line_MHz": 1.94}}}, "structure": {"cell": {"a": 9.127, "b": 4.291, "c": 6.279, "beta": 110.45}, "sites": [["Hf", "4i", 0.3542, 0, 0.2342], ["Pd", "4i", 0.3504, 0, 0.7962], ["Zn", "2a", 0, 0, 0], ["Zn", "4i", 0.1097, 0, 0.4322]], "relaxed_in": "r²SCAN", "starting_structure": "a calculated one from the Alexandria database"}, "ground_state": {"method": "r²SCAN", "program": "our DFT code", "energy_above_hull_meV_per_atom": 22, "magnetic_order": "none"}, "notes_on_the_results": {"notes": ["At Hf and Pd, a coarser mesh of k-points may change the gradient by up to a quarter, or by 0.04 × 10²¹ V/m² where it is small.", "Where the asymmetry is near 1, Vzz's sign and axis say little."]}, "run_times": {"this_property": ["Our DFT code, r²SCAN single point with electric field gradients, 2 runs (7 atoms): 24 s (1,728 k-points) and 41 s (3,520 k-points) on 16 vCPUs (AMD EPYC)."]}}